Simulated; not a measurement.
{"formula": "LiGdAuAl", "space_group": "F-43m", "property": "altermagnetism and spin splitting", "method": {"name": "r²SCAN", "program": "dft", "known_error": "Its classing of a given order agreed with a second analysis for all 137 antiferromagnets in our tests, so it is as sure as the calculated order and structure."}, "notes": ["The values leave out spin–orbit coupling.", "The remaining notes are on the crystal's structure and ground state.", "In an intermetallic compound, boride, carbide or silicide of a transition metal, the gap in r²SCAN can be too wide as well as too narrow.", "r²SCAN can choose the wrong magnetic order, or give one to a crystal that really has none."], "values": {"is_altermagnet": false, "largest_spin_moment_within_a_sphere_μB": 7.11}, "structure": {"cell": {"a": 6.712}, "sites": [["Li", "4a", 0, 0, 0], ["Gd", "4c", 0.25, 0.25, 0.25], ["Au", "4b", 0.5, 0.5, 0.5], ["Al", "4d", 0.75, 0.75, 0.75]], "relaxed_in": "r²SCAN", "starting_structure": "a calculated one from the Alexandria database"}, "ground_state": {"method": "r²SCAN", "program": "dft", "energy_above_hull_meV_per_atom": 11, "magnetic_order": "antiferromagnetic"}, "notes_on_the_results": {"notes": ["In the calculated order, spins are opposed in 2/3 of the Gd–Gd pairs at 4.75 Å and in 1/3 at 6.71 Å. The real crystal's pattern can be another.", "It isn't an altermagnet, since a translation takes one spin's atoms to the other's, which makes the two spins' bands the same at every k-point. None of the orders that were searched is one."]}}